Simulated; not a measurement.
{"material": "monolayer HfS₂ on Cu(110)", "family": "contacts to monolayer semiconductors", "design": {"channel": "HfS2", "contact": "Cu", "face": "(110)"}, "system": "monolayer HfS₂ on Cu(110)", "channel": "HfS₂", "contact": "Cu", "contact_structure": "fcc", "contact_face": "(110)", "method": "One unstrained sheet on a slab of the contact, relaxed in r²SCAN+rVV10 by our DFT code, with 0.1 eV of Gaussian smearing, from a structure that the learned potential PET-MAD had chosen and relaxed. The Fermi level and the electrostatic potential are from r²SCAN+rVV10 single points in our DFT code. The work of separation is from r²SCAN+rVV10 single points on the whole and its two parts, in our DFT code. The free sheet's HSE06 band edges, from our DFT code, with corrections for spin–orbit coupling and the k-mesh from r²SCAN+rVV10 in VASP 6.6.1 (our patched build), are placed by the electrostatic potential at the sheet's innermost atoms. The values are the cells' weighted mean. The sheet can shift the work function even of this contact's underside, so that is taken from a single point on each bare slab, with the contact's atoms left in place, in r²SCAN+rVV10 in our DFT code. The change in the vacuum level is counted from that bare underside too, so it includes any change that the sheet makes by moving the contact's top atoms.", "check_against_measurements": {"summary": "Against published spectra of 18 monolayers on clean conductors (such as those of Bruix et al.), hole barriers were 0.20 eV off (root mean square, and 0.64 at worst), and the change from one channel to another 0.13 eV off, while three monolayer transistors' electron barriers (Xing et al. and Liu et al.) were 0.16 to 0.63 eV under the calculated ones. The change from one contact to another is much less sure: in those spectra it was 0.23 eV off, no better than predicting no change (0.20), and in devices, mostly of thicker flakes that were calculated as one sheet, it was 0.34 eV off against 0.42, a gain that rests on one laboratory's series, with only 5 of 14 large calculated changes measured at half their size or more. One more measured contact gave no result, as its relaxation didn't settle. A later comparison, with one spectrum each of MoSSe, WSSe, PtTe₂, phosphorene, arsenene and PbI₂ (such as that of Sakano et al.), was worse: their hole barriers were 0.38 eV off (0.73 for phosphorene), and a change of channel 0.41 eV, against 0.73 for predicting none. Beyond those, only the dichalcogenides of Mo and W, PtSe₂, InSe and GaSe were compared. The other properties, the metallic compounds and most of the other contacts weren't.", "properties": {"electron barrier": {"bar": "missed, with an error of 0.23 eV in a change of contact in spectra, against 0.20 for predicting no change, though it met the bar in devices and, over all the spectra, for a change of channel", "least_change_taken_as_resolved": "0.45 eV"}, "hole barrier": {"bar": "missed, with an error of 0.23 eV in a change of contact in spectra, against 0.20 for predicting no change, though it met the bar in devices and, over all the spectra, for a change of channel", "least_change_taken_as_resolved": "0.45 eV"}}, "failed": {"a barrier's change between two contacts, against spectra": "an error in a change of 0.23 eV, against a bar of 0.40 and 0.20 for predicting no change, though it beat that against devices"}}, "limits": "This is an ideal, clean and static contact to an undoped sheet, unlike a metal that is evaporated straight onto one. The free sheet's edges are moved rigidly, which leaves out the contact's screening of the gap and the mixing of their states. Barriers read from transistors can be far lower. Only pure Fe, Co and Ni have spin, and no charge density wave is looked for, though a contact's free top layer can relax into one. A thin slab's work function and the change in its vacuum level swing with its thickness, and the sheet can settle differently on each slab. Here the two slabs' changes are 0.10 eV apart (2.3% of the work function).", "caution": "Some of these results are doubtful; see the notes after them.", "definitions": "The electron barrier is the sheet's conduction edge less the Fermi level, and the hole barrier the Fermi level less its valence edge. The spacing is between the two facing planes of atoms. The work of separation parts the two without letting either relax.", "free_sheet": {"structure": "1T", "lattice_A": [3.633, 3.633], "ionisation_energy_eV": 6.946, "electron_affinity_eV": 4.893}, "values": {"electron_barrier_eV": 0.267, "hole_barrier_eV": 1.786, "work_function_of_slab_underside_eV": 4.501, "vacuum_level_change_on_adding_sheet_eV": 0.544, "rigid_work_of_separation_J_per_m2": 1.15, "spacing_between_outer_planes_A": 2.044}, "cells": [{"contact_thickness": "7 planes", "contact_strains": [0.0203, -0.0003], "area_A2": 45.73, "weight": 0.5, "values": {"electron_barrier_eV": 0.306, "hole_barrier_eV": 1.748, "work_function_of_slab_underside_eV": 4.493, "vacuum_level_change_on_adding_sheet_eV": 0.595, "rigid_work_of_separation_J_per_m2": 1.104, "spacing_between_outer_planes_A": 2.056}, "largest_force_eV_per_A": 0.011, "structure_from_learned_potential": {"cell_A": [[3.633, 0.0, 0.0], [0.0, 12.586, 0.0], [0.0, 0.0, 26.407]], "symbols": ["Hf", "S", "S", "Hf", "S", "S", "Hf", "S", "S", "Hf", "S", "S", "Cu", "Cu", "Cu", "Cu", "Cu", "Cu", "Cu", "Cu", "Cu", "Cu", "Cu", "Cu", "Cu", "Cu", "Cu", "Cu", "Cu", "Cu", "Cu", "Cu", "Cu", "Cu", "Cu", "Cu", "Cu", "Cu", "Cu", "Cu", "Cu", "Cu", "Cu", "Cu", "Cu", "Cu", "Cu"], "positions_A": [[2.793, 12.223, 17.974], [2.813, 14.361, 19.326], [4.585, 13.226, 16.436], [4.629, 15.36, 17.875], [4.619, 17.459, 19.288], [6.482, 16.405, 16.347], [2.803, 18.519, 17.879], [2.802, 20.566, 19.376], [4.604, 19.614, 16.43], [4.619, 21.668, 17.996], [4.609, 23.768, 19.407], [6.442, 22.709, 16.502], [0.042, 0.034, 14.358], [-0.016, 2.541, 14.365], [-0.046, 5.013, 14.351], [0.05, 7.514, 14.343], [-0.033, 10.068, 14.345], [1.818, 11.335, 13.147], [1.827, 1.271, 13.142], [1.796, 3.773, 13.126], [1.821, 6.28, 13.134], [1.82, 8.806, 13.143], [3.633, 10.069, 11.912], [3.633, 12.586, 11.912], [3.633, 2.517, 11.912], [3.633, 5.034, 11.912], [3.633, 7.552, 11.912], [1.817, 8.81, 10.634], [1.817, 11.327, 10.634], [1.817, 1.259, 10.634], [1.817, 3.776, 10.634], [1.817, 6.293, 10.634], [3.633, 7.552, 9.427], [3.633, 10.069, 9.427], [3.633, 0.0, 9.427], [3.633, 2.517, 9.427], [3.633, 5.034, 9.427], [1.817, 6.293, 8.105], [1.817, 8.81, 8.105], [1.817, 11.327, 8.105], [1.817, 1.259, 8.105], [1.817, 3.776, 8.105], [0.0, 5.034, 7.0], [0.0, 7.552, 7.0], [0.0, 10.069, 7.0], [0.0, 0.0, 7.0], [0.0, 2.517, 7.0]]}, "structure_after_dft": {"cell_A": [[3.633, 0.0, 0.0], [0.0, 12.586, 0.0], [0.0, 0.0, 26.407]], "symbols": ["Hf", "S", "S", "Hf", "S", "S", "Hf", "S", "S", "Hf", "S", "S", "Cu", "Cu", "Cu", "Cu", "Cu", "Cu", "Cu", "Cu", "Cu", "Cu", "Cu", "Cu", "Cu", "Cu", "Cu", "Cu", "Cu", "Cu", "Cu", "Cu", "Cu", "Cu", "Cu", "Cu", "Cu", "Cu", "Cu", "Cu", "Cu", "Cu", "Cu", "Cu", "Cu", "Cu", "Cu"], "positions_A": [[2.806, 12.219, 17.983], [2.818, 14.36, 19.315], [4.593, 13.214, 16.436], [4.631, 15.359, 17.866], [4.635, 17.454, 19.272], [6.494, 16.4, 16.331], [2.825, 18.518, 17.871], [2.804, 20.553, 19.377], [4.617, 19.628, 16.423], [4.615, 21.665, 18.008], [4.62, 23.762, 19.414], [6.447, 22.708, 16.508], [0.046, 0.037, 14.378], [-0.016, 2.546, 14.379], [-0.058, 5.016, 14.366], [0.052, 7.513, 14.357], [-0.037, 10.067, 14.363], [1.816, 11.336, 13.161], [1.831, 1.273, 13.154], [1.791, 3.776, 13.135], [1.819, 6.278, 13.142], [1.822, 8.804, 13.154], [3.633, 10.069, 11.918], [3.633, 12.586, 11.918], [3.633, 2.517, 11.918], [3.633, 5.034, 11.918], [3.633, 7.552, 11.918], [1.817, 8.81, 10.633], [1.817, 11.327, 10.633], [1.817, 1.259, 10.633], [1.817, 3.776, 10.633], [1.817, 6.293, 10.633], [3.633, 7.552, 9.427], [3.633, 10.069, 9.427], [3.633, 0.0, 9.427], [3.633, 2.517, 9.427], [3.633, 5.034, 9.427], [1.817, 6.293, 8.095], [1.817, 8.81, 8.095], [1.817, 11.327, 8.095], [1.817, 1.259, 8.095], [1.817, 3.776, 8.095], [0.0, 5.034, 6.99], [0.0, 7.552, 6.99], [0.0, 10.069, 6.99], [0.0, 0.0, 6.99], [0.0, 2.517, 6.99]]}}, {"contact_thickness": "8 planes", "contact_strains": [0.0203, -0.0003], "area_A2": 45.73, "weight": 0.5, "values": {"electron_barrier_eV": 0.228, "hole_barrier_eV": 1.825, "work_function_of_slab_underside_eV": 4.509, "vacuum_level_change_on_adding_sheet_eV": 0.493, "rigid_work_of_separation_J_per_m2": 1.197, "spacing_between_outer_planes_A": 2.032}, "largest_force_eV_per_A": 0.004, "structure_from_learned_potential": {"cell_A": [[3.633, 0.0, 0.0], [0.0, 12.586, 0.0], [0.0, 0.0, 27.666]], "symbols": ["Hf", "S", "S", "Hf", "S", "S", "Hf", "S", "S", "Hf", "S", "S", "Cu", "Cu", "Cu", "Cu", "Cu", "Cu", "Cu", "Cu", "Cu", "Cu", "Cu", "Cu", "Cu", "Cu", "Cu", "Cu", "Cu", "Cu", "Cu", "Cu", "Cu", "Cu", "Cu", "Cu", "Cu", "Cu", "Cu", "Cu", "Cu", "Cu", "Cu", "Cu", "Cu", "Cu", "Cu", "Cu", "Cu", "Cu", "Cu", "Cu"], "positions_A": [[2.796, 3.388, 19.144], [2.795, 5.436, 20.64], [4.597, 4.483, 17.693], [4.611, 6.538, 19.259], [4.606, 8.64, 20.666], [6.435, 7.576, 17.764], [2.791, 9.678, 19.231], [2.812, 11.813, 20.59], [4.585, 10.686, 17.697], [4.629, 12.817, 19.144], [4.613, 14.917, 20.554], [6.482, 13.861, 17.614], [-0.02, 0.02, 15.627], [-0.047, 2.493, 15.616], [0.051, 4.993, 15.604], [-0.034, 7.545, 15.607], [0.042, 10.098, 15.618], [1.826, 11.338, 14.4], [1.795, 1.256, 14.386], [1.822, 3.762, 14.393], [1.819, 6.288, 14.402], [1.818, 8.816, 14.406], [3.633, 10.069, 13.171], [3.633, 12.586, 13.171], [3.633, 2.517, 13.171], [3.633, 5.034, 13.171], [3.633, 7.552, 13.171], [1.817, 8.81, 11.898], [1.817, 11.327, 11.898], [1.817, 1.259, 11.898], [1.817, 3.776, 11.898], [1.817, 6.293, 11.898], [3.633, 7.552, 10.665], [3.633, 10.069, 10.665], [3.633, 0.0, 10.665], [3.633, 2.517, 10.665], [3.633, 5.034, 10.665], [1.817, 6.293, 9.421], [1.817, 8.81, 9.421], [1.817, 11.327, 9.421], [1.817, 1.259, 9.421], [1.817, 3.776, 9.421], [0.0, 5.034, 8.12], [0.0, 7.552, 8.12], [0.0, 10.069, 8.12], [0.0, 0.0, 8.12], [0.0, 2.517, 8.12], [1.817, 3.776, 7.0], [1.817, 6.293, 7.0], [1.817, 8.81, 7.0], [1.817, 11.327, 7.0], [1.817, 1.259, 7.0]]}, "structure_after_dft": {"cell_A": [[3.633, 0.0, 0.0], [0.0, 12.586, 0.0], [0.0, 0.0, 27.666]], "symbols": ["Hf", "S", "S", "Hf", "S", "S", "Hf", "S", "S", "Hf", "S", "S", "Cu", "Cu", "Cu", "Cu", "Cu", "Cu", "Cu", "Cu", "Cu", "Cu", "Cu", "Cu", "Cu", "Cu", "Cu", "Cu", "Cu", "Cu", "Cu", "Cu", "Cu", "Cu", "Cu", "Cu", "Cu", "Cu", "Cu", "Cu", "Cu", "Cu", "Cu", "Cu", "Cu", "Cu", "Cu", "Cu", "Cu", "Cu", "Cu", "Cu"], "positions_A": [[2.828, 3.387, 19.079], [2.809, 5.428, 20.586], [4.624, 4.502, 17.63], [4.621, 6.54, 19.222], [4.629, 8.64, 20.626], [6.45, 7.583, 17.72], [2.816, 9.682, 19.195], [2.82, 11.824, 20.529], [4.606, 10.674, 17.645], [4.634, 12.817, 19.08], [4.641, 14.918, 20.482], [6.494, 13.858, 17.541], [-0.015, 0.028, 15.614], [-0.059, 2.499, 15.605], [0.052, 4.995, 15.588], [-0.034, 7.546, 15.592], [0.045, 10.101, 15.61], [1.831, 11.342, 14.407], [1.791, 1.258, 14.389], [1.818, 3.759, 14.394], [1.823, 6.285, 14.404], [1.816, 8.818, 14.411], [3.633, 10.069, 13.171], [3.633, 12.586, 13.171], [3.633, 2.517, 13.171], [3.633, 5.034, 13.171], [3.633, 7.552, 13.171], [1.817, 8.81, 11.91], [1.817, 11.327, 11.91], [1.817, 1.259, 11.91], [1.817, 3.776, 11.91], [1.817, 6.293, 11.91], [3.633, 7.552, 10.677], [3.633, 10.069, 10.677], [3.633, 0.0, 10.677], [3.633, 2.517, 10.677], [3.633, 5.034, 10.677], [1.817, 6.293, 9.441], [1.817, 8.81, 9.441], [1.817, 11.327, 9.441], [1.817, 1.259, 9.441], [1.817, 3.776, 9.441], [0.0, 5.034, 8.152], [0.0, 7.552, 8.152], [0.0, 10.069, 8.152], [0.0, 0.0, 8.152], [0.0, 2.517, 8.152], [1.817, 3.776, 7.037], [1.817, 6.293, 7.037], [1.817, 8.81, 7.037], [1.817, 11.327, 7.037], [1.817, 1.259, 7.037]]}}], "notes_on_the_results": {"notes": ["in the slab's own method the sheet's conduction edge lies at +0.08 eV from the Fermi level, so with 0.1 eV of smearing electrons enter that band and hold the Fermi level there; the electron barrier uses HSE06's edge with its spin–orbit shift, which lies at +0.19 eV from that one", "the sheet is chemically bound, by over 1 J/m², so mixed states may lie in its gap, and the barriers only say where the free sheet's edges would lie"]}, "run_times": ["starting structure from the learned potential PET-MAD, 2 runs (47 to 52 atoms): 46 to 68 s each on 16 vCPUs (AMD EPYC).", "r²SCAN+rVV10 relaxation in our DFT code, 2 runs (47 to 52 atoms): 135 to 253 s each on 16 vCPUs (AMD EPYC).", "r²SCAN+rVV10 single point in our DFT code, 2 runs (47 to 52 atoms): 128 to 138 s each on 16 vCPUs (AMD EPYC, Intel Xeon).", "r²SCAN+rVV10 single points on the whole and its two parts in our DFT code, 2 runs (47 to 52 atoms): 222 to 263 s each on 16 vCPUs (AMD EPYC, Intel Xeon).", "single point in r²SCAN+rVV10, in our DFT code, 2 runs (35 to 40 atoms): 51 to 79 s each on 8 vCPUs (AMD EPYC)."]}